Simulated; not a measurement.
{"formula": "CrP2O7", "space_group": "C2/c", "property": "Bader charges", "method": {"name": "r²SCAN+U (U = 1 eV on Cr), with Bader's analysis of the density", "program": "our DFT code", "known_error": "In our tests on over 100 crystals, our DFT code's and VASP's mean charges of an element differed by 0.01 e in the median, and by about 0.3 e at most, in perchlorates, where our DFT code's match a calculation with all the electrons."}, "notes": ["Sites are numbered by element in the order of the structure's list, and are given only where an element's atoms differ by 0.05 e or more.", "A Bader charge is not an oxidation state: in a salt it's usually smaller, and in an alloy it also counts how the atoms share the space.", "Our own script averages the atoms' charges, and gives any maximum of the density on a bond between two like atoms of a non-metal or metalloid to those atoms.", "The remaining notes are on the crystal's structure and ground state.", "r²SCAN+U can choose the wrong magnetic order, or give one to a crystal that really has none."], "caution": "The crystal's structure or ground state is in some doubt; see the notes after the results.", "values": {"mean_charges_e": {"Cr": 2.2, "P": 3.89, "O": -1.43}, "charges_of_unlike_sites_e": {"O1": -1.41, "O2": -1.44, "O3": -1.4, "O4": -1.42, "O5": -1.33, "O6": -1.6, "O7": -1.39}, "mean_basin_volumes_Å3": {"Cr": 6.8, "P": 2.7, "O": 14.2}}, "structure": {"cell": {"a": 9.441, "b": 8.012, "c": 12.895, "beta": 110.56}, "sites": [["Cr", "8f", 0.1486, 0.228, 0.1491], ["P", "8f", 0.1254, 0.0441, 0.9277], ["P", "8f", 0.1653, 0.4129, 0.3652], ["O", "8f", 0.0193, 0.04, 0.1464], ["O", "8f", 0.0151, 0.3858, 0.3783], ["O", "8f", 0.097, 0.1913, 0.9931], ["O", "8f", 0.18, 0.4178, 0.8187], ["O", "8f", 0.2037, 0.2679, 0.3003], ["O", "8f", 0.208, 0.0978, 0.5146], ["O", "8f", 0.2264, 0.093, 0.8639]], "relaxed_in": "r²SCAN+U (U = 1 eV on Cr)", "starting_structure": "a calculated one from the Alexandria database"}, "ground_state": {"method": "r²SCAN+U", "program": "our DFT code", "energy_above_hull_meV_per_atom": 41, "magnetic_order": "ferromagnetic"}, "notes_on_the_results": {"notes": ["The remaining notes are on the crystal's structure and ground state.", "Another structure of this formula, one from the Materials Project in space group P2_1, lies 17 meV per atom below the crystal.", "In our tests on oxides of tetravalent or pentavalent Cr, so narrow a gap in r²SCAN with a U was typically a quarter of HSE06's. So it may be several times too narrow, though the only one that we could set against measurement was too wide."]}, "run_times": {"this_property": ["Our DFT code, r²SCAN+U single point with Bader charges (40 atoms, 128 k-points, spin-polarised): 3.8 min on 16 vCPUs (Intel Xeon)."]}}